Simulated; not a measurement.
{"formula": "BiInO4", "space_group": "Cmmm", "property": "plasma frequency and Fermi velocity", "method": {"name": "r²SCAN", "program": "The DFT code and BoltzTraP2 26.3.1", "known_error": "In our tests on 28 metals, its plasma frequencies missed the measured ones by 13% in the median and were mostly too high, most of all in the magnets Fe and FeSn, at 1.7 and 2.6 times the measured."}, "caution": "Some of these results are doubtful; see the notes after them.", "values": {"plasma_frequency_eV": null, "rms_fermi_velocity_1e5_m_per_s": null, "resistivity_times_mean_free_path_1e-16_ohm_m2": null}, "structure": {"cell": {"a": 6.795, "b": 7.052, "c": 3.347}, "sites": [["Bi", "2a", 0, 0, 0], ["In", "2c", 0.5, 0, 0.5], ["O", "4g", 0.303, 0, 0], ["O", "4j", 0, 0.1907, 0.5]], "relaxed_in": "r²SCAN", "starting_structure": "a calculated one from the Open Quantum Materials Database"}, "ground_state": {"method": "r²SCAN", "program": "dft", "energy_above_hull_meV_per_atom": 27, "magnetic_order": "none"}, "notes_on_the_results": {"notes": ["The sums over the Fermi surface are at 300 K, without spin–orbit coupling. The plasma frequency is Drude's, unscreened. All electrons are taken to have one mean free path λ, which isn't calculated. Correlations that make electrons heavier are left out. The figures below failed a check, so they are only a guide, and aren't given as values.", "The plasma frequency is 0.48 eV along a, 0.44 along c and 0.41 along b, with a root mean square of 0.44. The root-mean-square velocity is 2.67 × 10⁵ m/s.", "The resistivity times λ is 809 × 10⁻¹⁶ Ω m² along a, 1000 along c and 1000 along b, with a harmonic mean of 940. A product of over 999 isn't given as a value, since it is only rough, and the k-mesh's noise can make it far too low.", "With under 0.02 states per eV and atom at the Fermi level the sums are unsure, since the k-meshes may miss or misjudge such small pockets of carriers. The valence and conduction bands overlap by next to nothing, if at all, so the number of carriers depends strongly on the temperature.", "These figures aren't quite converged: between the two densest k-meshes that were used, the lowest, the middle and the highest plasma frequency differ by 0.01, 0.02 and 0.01 eV, and their root mean square by 3%.", "These figures fail our check of the slopes at some points, where the interpolated ones are about 7% too shallow.", "The remaining notes are on the crystal's structure and ground state.", "The ground state's bands, in r²SCAN, touch or overlap only slightly, and that functional can close a real gap."]}, "run_times": {"this_property": ["r²SCAN single point with band energies, 7 runs (6 atoms, 512 k-points): from 10 s (bands at 155 k-points) to 13 s (bands at 399 k-points) on 4 vCPUs (AMD EPYC), summing to 78 s.", "r²SCAN single point with band energies, 11 runs (6 atoms, 512 k-points): from 8 s (bands at 1,060 k-points) to 17 s (bands at 2,604 k-points) on 16 vCPUs (AMD EPYC), summing to 2.5 min.", "BoltzTraP2, band interpolation and Boltzmann transport, 4 runs (6 atoms, 3 bands): from 4 s (155 irreducible k-points) to 54 s (2,800 irreducible k-points) on 4 vCPUs (AMD EPYC), summing to 71 s.", "BoltzTraP2, band interpolation and Boltzmann transport, 2 runs (6 atoms, 3 bands): 3.1 min (7,620 irreducible k-points) and 22 min (15,626 irreducible k-points) on 32 vCPUs.", "Together these used 14 vCPU-hours."]}}